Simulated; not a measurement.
{"material": "amorphous Si₅₀K₂₈Zn₂₂ oxide", "family": "silicate glasses and oxynitrides", "design": {"base": "Si", "second": "K", "second_percent": 28, "third": "Zn", "third_percent": 22, "fourth": null, "fourth_percent": 0, "nitrogen": 0}, "nominal_atomic_percent": {"K": 11.86, "O": 57.63, "Si": 21.19, "Zn": 9.32}, "method": "One cell of this glass, which learned potentials quenched from the melt and DFT then relaxed. One cell's values scatter about the glass's. Springs kept the hot anions from pairing. So fast a quench leaves more disorder than a real glass has, and the composition may really crystallise or unmix. VASP then calculated the cells in r²SCAN+rVV10 at one k-point, without spin. A cell counts as relaxed if no force is over 0.15 eV/Å. A learned potential proposes how the ions follow a strain or a field, and directions in which it slides are pinned. That can leave one cell's modulus a fifth too high. The moduli are Voigt's averages, an upper bound. Neighbours are counted within 1.32 times the cation's usual distance to its three nearest anions, and their means are over the cations. The mean bond length averages each kind of bond's median. The formation energy is from the elements' crystals and molecules, whose runs had their own cutoff and k-meshes, with no correction. The electrons' responses are plain r²SCAN's. The spectrum is of independent electrons on a finer mesh, with the empty bands raised by HSE06's shift. Tauc's line is fitted where α is 30,000 to 200,000 per cm, and no gap is given where it ends well below the cells' lowest transitions. The index is at 633 nm, from ε∞ in a finite field, with that spectrum's dispersion.", "check_against_measurements": {"summary": "Against measurements on dense films and bulk glasses of oxides and oxynitrides, this method's mean error, and its root-mean-square error in a change, were: density 1% low and 5% (45 cases); Young's modulus 18% low and 21% (29 cases); index 1% high and 3% (34 cases); dielectric constant κ 3% low and 37% (76 cases); Tauc gap 13% low and 23% (31 cases, and 1 with no value). Over amorphous materials of all sorts, they were 1% high and 2% for 50 bond lengths, and 1% high and 13% for 53 coordination numbers. No formation energy or thermal conductivity was compared.", "properties": {"density": {"bar": "met", "least_change_taken_as_resolved": "12%"}, "Young's modulus": {"bar": "missed, with an error in a change of 21% (23% among films), against a bar of 11% and 64% for predicting no change", "least_change_taken_as_resolved": "26%"}, "refractive index": {"bar": "missed, with an error in a change of 4.1% among films, against a bar of 3.5% and 19% for predicting no change", "least_change_taken_as_resolved": "7%"}, "dielectric constant κ": {"bar": "missed, with an error in a change of 37% (45% among films), against a bar of 15% and 90% for predicting no change", "least_change_taken_as_resolved": "57%"}, "Tauc gap": {"bar": "missed, with an error in a change of 23%, against a bar of 9% and 39% for predicting no change", "least_change_taken_as_resolved": "26%"}, "mean bond length": {"bar": "missed, with an error in a change of 2.7% among films, against a bar of 2% and 22% for predicting no change", "least_change_taken_as_resolved": "4%"}, "mean coordination number": {"bar": "missed, with an error in a change of 13% (15% among films), against a bar of 10% and 69% for predicting no change", "least_change_taken_as_resolved": "17%"}}}, "atoms_in_the_cell": {"K": 12, "O": 59, "Si": 22, "Zn": 9}, "density_g_per_cm3": 2.845, "youngs_modulus_gpa": 38.528, "mean_coordination": 4.698, "mean_bond_length_angstrom": 2.146, "formation_energy_ev_per_atom": -2.599, "static_dielectric_constant": 6.098, "refractive_index": 1.557, "tauc_gap_ev": 4.657, "bulk_modulus_gpa": 27.248, "shear_modulus_gpa": 15.236, "electronic_dielectric_constant": 2.388, "hse06_gap_between_levels_at_gamma_ev": 4.555, "failures": [], "structure_from_the_learned_potential": {"cubic_cell_side_angstrom": 11.758, "positions_angstrom": {"K": [[7.635, 3.126, 5.759], [0.342, 5.445, 0.284], [7.542, 0.277, 2.255], [5.972, 8.166, 2.464], [3.004, 0.349, 7.563], [0.07, 8.386, 9.424], [10.614, 10.962, 3.784], [0.04, 1.941, 6.549], [7.987, 10.694, 6.62], [6.409, 1.331, 10.498], [4.274, 2.176, 4.817], [1.661, 6.156, 3.495]], "O": [[11.484, 6.329, 5.474], [2.757, 6.122, 10.934], [5.246, 4.617, 3.99], [10.347, 1.615, 2.28], [9.043, 5.315, 5.445], [9.852, 4.394, 9.89], [1.971, 10.355, 2.31], [3.741, 3.335, 2.417], [0.95, 11.123, 5.522], [6.729, 6.206, 11.678], [9.932, 8.446, 4.83], [10.774, 2.693, 11.612], [7.556, 5.577, 9.262], [9.148, 0.548, 0.133], [5.655, 9.526, 4.984], [8.426, 0.232, 9.084], [7.519, 3.758, 11.119], [4.185, 11.707, 11.661], [3.792, 11.427, 4.922], [8.03, 2.889, 8.705], [6.388, 0.35, 4.797], [1.298, 9.914, 11.557], [8.039, 6.874, 3.155], [2.88, 7.72, 8.836], [5.262, 10.823, 2.757], [9.928, 7.248, 1.205], [6.945, 8.19, 9.99], [1.137, 3.736, 2.078], [10.443, 5.609, 3.158], [1.923, 0.418, 10.343], [2.502, 9.448, 6.884], [2.86, 2.972, 7.246], [5.121, 4.551, 6.642], [7.322, 7.999, 6.322], [1.917, 1.619, 3.376], [11.43, 10.988, 9.724], [3.943, 10.147, 8.943], [9.808, 9.153, 11.089], [0.945, 8.569, 4.714], [5.076, 6.394, 9.59], [11.686, 8.822, 6.823], [9.206, 1.365, 6.785], [3.115, 5.136, 8.486], [11.755, 0.338, 0.41], [11.205, 9.509, 1.669], [4.881, 8.356, 7.255], [4.071, 6.022, 2.065], [5.198, 6.956, 5.101], [3.122, 5.278, 5.669], [8.392, 9.426, 1.389], [2.504, 1.816, 0.747], [6.04, 4.201, 1.518], [10.481, 1.99, 9.028], [8.603, 5.004, 1.382], [3.77, 2.182, 10.156], [1.494, 7.81, 1.4], [0.658, 3.678, 9.743], [4.244, 8.876, 0.508], [11.179, 3.729, 4.782]], "Si": [[10.48, 5.174, 4.78], [4.745, 5.442, 5.282], [4.724, 4.621, 2.397], [0.665, 11.309, 10.917], [9.199, 6.241, 2.295], [9.877, 8.873, 0.949], [1.089, 9.354, 1.358], [3.465, 6.362, 9.547], [3.485, 4.419, 7.065], [5.271, 11.039, 4.376], [10.953, 3.155, 10.061], [8.251, 4.17, 9.692], [3.144, 1.12, 11.2], [3.577, 8.925, 7.982], [11.305, 7.948, 5.425], [7.22, 4.798, 0.59], [1.163, 9.613, 6.0], [5.813, 8.245, 5.942], [9.035, 1.537, 8.34], [10.456, 1.305, 0.693], [6.587, 6.632, 10.081], [2.282, 2.605, 2.146]], "Zn": [[9.618, 11.145, 10.366], [2.154, 11.537, 3.926], [8.425, 7.144, 5.052], [3.839, 10.496, 1.592], [11.447, 2.942, 3.07], [2.411, 3.209, 9.324], [4.066, 9.878, 10.743], [7.783, 8.933, 11.399], [3.248, 7.211, 0.723]]}}, "structure_relaxed_by_dft": {"cubic_cell_side_angstrom": 11.52, "positions_angstrom": {"K": [[7.421, 2.896, 5.418], [0.174, 5.36, 0.294], [7.325, 0.477, 2.231], [5.876, 7.988, 2.462], [3.454, 0.434, 7.459], [11.451, 8.051, 9.31], [10.071, 10.915, 3.918], [0.216, 1.836, 6.562], [7.837, 10.319, 6.593], [6.403, 1.361, 10.419], [4.007, 2.141, 4.717], [1.582, 6.004, 3.437]], "O": [[11.278, 6.184, 5.544], [2.618, 5.864, 10.766], [5.272, 4.357, 3.86], [10.124, 1.599, 2.227], [8.884, 5.066, 5.495], [9.7, 4.434, 9.493], [1.975, 10.162, 2.236], [3.748, 3.126, 2.265], [0.776, 10.999, 5.407], [6.741, 6.192, 11.434], [9.659, 8.2, 4.744], [10.468, 2.765, 11.342], [7.41, 5.651, 8.945], [8.873, 0.599, 0.082], [5.6, 9.368, 5.008], [8.156, 0.27, 8.815], [7.431, 3.762, 10.724], [4.257, 11.392, 11.357], [3.64, 11.148, 4.857], [7.862, 2.928, 8.3], [6.196, 0.448, 4.782], [1.168, 9.663, 11.293], [7.796, 6.552, 3.205], [2.738, 7.702, 8.872], [5.185, 10.609, 2.728], [9.699, 7.154, 1.319], [6.664, 8.231, 9.817], [1.15, 3.688, 1.921], [10.28, 5.454, 3.215], [1.976, 0.286, 9.994], [2.299, 9.493, 6.989], [2.848, 2.922, 7.099], [5.082, 4.515, 6.514], [7.068, 7.699, 6.403], [1.775, 1.603, 3.264], [11.164, 10.719, 9.372], [4.273, 9.88, 8.648], [9.527, 9.03, 10.96], [0.938, 8.425, 4.75], [4.929, 6.297, 9.473], [11.29, 8.736, 6.779], [9.083, 1.254, 6.5], [2.986, 5.162, 8.233], [11.492, 0.409, 0.238], [10.941, 9.427, 1.768], [4.409, 7.887, 6.904], [4.019, 5.834, 2.05], [5.196, 6.778, 4.788], [3.103, 5.114, 5.409], [8.14, 9.327, 1.53], [2.454, 1.633, 0.659], [5.994, 4.056, 1.354], [10.237, 1.951, 8.805], [8.552, 4.841, 1.337], [3.808, 2.11, 9.901], [1.405, 7.629, 1.408], [0.682, 3.626, 9.486], [4.25, 8.605, 0.488], [11.12, 3.597, 4.798]], "Si": [[10.332, 4.992, 4.835], [4.739, 5.28, 5.073], [4.707, 4.431, 2.287], [0.639, 11.046, 10.568], [9.029, 6.058, 2.35], [9.616, 8.772, 1.065], [1.021, 9.18, 1.351], [3.319, 6.263, 9.411], [3.435, 4.382, 6.883], [5.147, 10.834, 4.341], [10.72, 3.154, 9.781], [8.1, 4.213, 9.28], [3.171, 0.994, 10.885], [3.456, 8.762, 7.852], [11.037, 7.789, 5.405], [7.187, 4.726, 0.495], [1.024, 9.539, 6.002], [5.621, 7.989, 5.834], [8.827, 1.526, 8.032], [10.201, 1.345, 0.629], [6.45, 6.631, 9.855], [2.242, 2.516, 1.995]], "Zn": [[9.38, 10.951, 10.081], [2.008, 11.279, 3.846], [8.195, 6.866, 5.104], [3.806, 10.255, 1.507], [11.344, 2.801, 3.081], [2.425, 3.156, 9.151], [4.411, 9.534, 10.441], [7.52, 8.884, 11.288], [3.154, 7.016, 0.739]]}}, "run_times": ["melt and quench on the learned potential PET-MAD-S 1.6 (with VASP's single points, to correct its pressure), 6 runs (99 to 102 atoms): 6,572 to 10,178 s each on 4 vCPUs (AMD EPYC).", "r²SCAN+rVV10 relaxation in VASP, 6 runs (99 to 102 atoms): 1,493 to 5,429 s each on 16 vCPUs (AMD EPYC, Intel Xeon).", "r²SCAN response to a field in VASP, 4 runs (99 to 102 atoms): 1,431 to 3,577 s each on 16 vCPUs (AMD EPYC, Intel Xeon).", "r²SCAN response to a field in VASP (again, by damped steps, as the Born charges had missed their sum rule) (99 atoms): 2,224 s on 16 vCPUs (Intel Xeon).", "r²SCAN+rVV10 force constants in VASP, 4 runs (99 to 102 atoms): 1,281 to 2,430 s each on 16 vCPUs (AMD EPYC, Intel Xeon).", "r²SCAN+rVV10 elastic constants in VASP, 6 runs (99 to 102 atoms): 2,686 to 4,143 s each on 16 vCPUs (AMD EPYC).", "HSE06 levels in VASP, 4 runs (99 to 102 atoms): 268 to 402 s each on 16 vCPUs (AMD EPYC, Intel Xeon).", "r²SCAN optical spectrum in VASP, 4 runs (99 to 102 atoms): 869 to 1,607 s each on 16 vCPUs (AMD EPYC)."]}